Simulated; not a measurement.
{"property": "how strain changes a hop's barrier", "host": "bixbyite Y2O3", "formula": "Y2O3", "defect": "an interstitial He", "symbol": "He_i", "method": "Plane-wave PAW DFT, in a supercell of 160 sites with one k-point away from Γ, Gaussian smearing of 0.01 eV and no symmetry, at 0 K and without vibrations, dispersion or spin–orbit coupling. The starts are the lowest form and the highest saddle of the lowest path for long-range travel that a search with elastic bands had found in r²SCAN, without strain and with an older build. r²SCAN relaxed the atoms to 0.005 eV/Å without strain, and to 0.01 at each strain of the series. The saddle, to twice those forces, came from a minimum-mode search that tested its curvature and order once but not its ends, and was mostly followed by relaxations across that mode and our own Newton steps along it. HSE06 and PBEsol each moved the atoms again, without strain. Each method has its own lattice and elastic constants, and its cutoff's middle is 570 eV in r²SCAN, 510 eV in HSE06 and 510 eV in PBEsol. Each relaxed cell was searched for lower electronic states. A strained one starts from the unstrained structure and magnetic order, so another form may come lower under strain. Dipoles come from the stress less the perfect supercell's, averaged over the defect's own symmetry.", "known_error": "This kind missed its check against measurements. The main methods missed five measured migration volumes, all small, by 93% of their mean size on average. Only one was in a host with a gap, germanium, where r²SCAN has the right sign but over twice the size. No saddle's anisotropy was checked. A migration volume can depend on the supercell's size, mostly in oxides and Ge. In r²SCAN a larger supercell changed 13 of 77 migration volumes by over 10% and 0.5 Å³, with a median of 19% among those. Ten of them were among the 32 in oxides, and two among the five in Ge.", "definitions": "Strain and stress are positive in tension. The conventional cell's a lies along x and its b in the plane of x and y, and tensors are listed as xx, yy, zz, yz, xz and xy. The elastic dipole is minus the formation energy's slope in the strain, with the atoms' chemical potentials fixed. The relaxation volume is that energy's slope in the pressure, where 1 Å³ is 6.24 meV/GPa. It's the crystal's change of volume at a fixed number of sites. An atom's listed neighbours are only its nearest, and may leave out bonds that are over about a tenth longer. The barrier is the saddle's energy over the lowest form's, which needn't lie beside it, and leaves out the defect's formation. The migration dipole is the saddle's less the mean over the lowest form's orientations, and a positive migration volume means that pressure raises the barrier. Under biaxial strain the crystal is a film on the named plane with a free face, and under uniaxial stress a bar along the named direction with free sides, both by linear elasticity. Slopes are for the printed orientation under each equivalent plane or direction. The series takes at each sign the one that lowers the energy most, as if the defect could turn, and does so for the form and the saddle separately, so it gives the easiest copy of this hop, which needn't be enough for long-range travel. The barrier's slopes hold only while a strain splits the lowest form's orientations by less than kT.", "notes": ["This charge needn't be the stable one at a given Fermi level."], "host_crystal": {"space_group": "Ia-3", "a_b_c_Å": {"r²SCAN": [10.609, 10.609, 10.609], "HSE06": [10.587, 10.587, 10.587], "PBEsol": [10.544, 10.544, 10.544]}, "volume_per_atom_Å3": {"r²SCAN": 14.93, "HSE06": 14.83, "PBEsol": 14.65}, "bulk_modulus_GPa": {"r²SCAN": 149, "HSE06": 149, "PBEsol": 149}, "elastic_constants_in_r²SCAN_GPa": {"C11": 223, "C12": 112, "C44": 75}, "band_gap_eV": {"r²SCAN": 4.67, "HSE06": 5.69, "PBEsol": 4.12}, "gap_under_pressure_meV_per_GPa": {"r²SCAN": 27.2, "HSE06": 28.9, "PBEsol": 25.6}}, "lowest_form": {"charge": 0, "net_spin_μB": 0, "structure_in_r²SCAN": {"point_group_within_0.1_Å": "3", "in_words": "One He lies between the sites, with 6 O at 2.45 to 2.48 Å and 4 Y at 2.48 Å.", "nearest_atoms_Å": ["He 0.00 0.00 0.00", "O 2.42 -0.38 0.03", "O -0.03 2.42 0.38", "O -0.38 -0.03 -2.42", "Y -1.43 -1.43 1.43", "Y -1.43 1.59 -1.25", "O 0.08 -2.48 0.04", "O -2.48 -0.04 -0.08", "Y 1.59 1.25 1.43", "Y 1.25 -1.43 -1.59", "O -0.04 0.08 2.48"]}, "Bader_charges_and_volumes_in_r²SCAN": "He -0.05 e and 6.0 Å³; the perfect host's O -1.47 e and 16.2 Å³; the perfect host's Y +2.21 e and 12.9 Å³", "elastic_dipole_eV": {"r²SCAN": [1.8, 1.8, 1.8, 0.1, 0.1, -0.1], "HSE06": [1.9, 1.9, 1.9, 0.1, 0.1, -0.1], "PBEsol": [1.8, 1.8, 1.8, 0.1, 0.1, -0.1]}, "relaxation_volume_Å3": {"r²SCAN": 2.0, "HSE06": 2.1, "PBEsol": 2.0}}, "saddle": {"charge": 0, "net_spin_μB": 0, "structure_in_r²SCAN": {"point_group_within_0.1_Å": "1", "in_words": "One He lies between the sites, with 3 O at 2.07 to 2.10 Å and 2 Y at 2.29 to 2.35 Å.", "nearest_atoms_Å": ["He 0.00 0.00 0.00", "O 0.98 0.66 1.70", "O 0.98 -1.77 -0.49", "O -1.64 0.79 -1.04", "Y -0.49 2.17 0.56", "Y -0.48 -0.88 -2.12"]}, "Bader_charges_and_volumes_in_r²SCAN": "He -0.05 e and 5.8 Å³", "elastic_dipole_eV": {"r²SCAN": [4.6, 3.5, 3.3, 0.4, 1.0, -1.7], "HSE06": [4.7, 3.6, 3.4, 0.5, 1.1, -1.6], "PBEsol": [4.5, 3.4, 3.3, 0.4, 1.0, -1.6]}, "relaxation_volume_Å3": {"r²SCAN": 4.1, "HSE06": 4.2, "PBEsol": 4.0}}, "hop": {"largest_moves_between_its_ends": "He by (1.5, 1.2, -1.4) Å", "barrier_eV": {"r²SCAN": 0.85, "HSE06": 0.83, "PBEsol": 0.8}, "migration_dipole_eV": {"r²SCAN": [2.8, 1.7, 1.5, 0.4, 1.0, -1.7], "HSE06": [2.7, 1.7, 1.5, 0.5, 1.1, -1.6], "PBEsol": [2.7, 1.6, 1.5, 0.4, 1.0, -1.6]}, "migration_volume_Å3": {"r²SCAN": 2.1, "HSE06": 2.1, "PBEsol": 2.1}, "slopes_of_the_barrier": {"meV_per_%_of_biaxial_strain": {"(0 0 1)": {"r²SCAN": -29, "HSE06": -30, "PBEsol": -28}, "(0 1 0)": {"r²SCAN": -26, "HSE06": -26, "PBEsol": -25}, "(1 0 0)": {"r²SCAN": -4, "HSE06": -5, "PBEsol": -3}}, "meV_per_%_of_strain_under_uniaxial_stress": {"[1 1 0]": {"r²SCAN": 8, "HSE06": 8, "PBEsol": 8}, "[1 -1 0]": {"r²SCAN": -32, "HSE06": -32, "PBEsol": -30}, "[1 0 -1]": {"r²SCAN": 2, "HSE06": 3, "PBEsol": 2}, "[1 0 1]": {"r²SCAN": -23, "HSE06": -23, "PBEsol": -22}, "[0 1 -1]": {"r²SCAN": 4, "HSE06": 4, "PBEsol": 4}, "[0 1 1]": {"r²SCAN": -7, "HSE06": -8, "PBEsol": -6}}}, "classical_rates_with_an_assumed_prefactor_of_1e13_per_s": {"at_400_°C": {"log10_of_hops_per_s": {"r²SCAN": 6.6, "HSE06": 6.8, "PBEsol": 7.0}, "factor_at_1_GPa_of_pressure": {"r²SCAN": 0.8, "HSE06": 0.8, "PBEsol": 0.8}, "range_of_the_methods_in_decades": 0.3}}}, "agreement_of_the_methods": "Each of the defect's volumes and slopes has 3 methods. Of the 8 that aren't close to zero, they agree on every sign, and their range is a median 4% of the largest size.", "series_in_r²SCAN": {"hydrostatic_pressure": {"volume_change_%": [-1.5, 0.0, 1.5], "pressure_GPa": [2.31, 0.0, -2.16], "lowest_form": {"change_in_formation_energy_meV": [28, 0, -27], "mean_distance_from_He_to_its_6_nearest_O_Å": [2.45, 2.465, 2.479]}, "saddle": {"change_in_formation_energy_meV": [58, 0, -56], "mean_distance_from_He_to_its_3_nearest_O_Å": [2.07, 2.082, 2.094]}, "barrier_eV": [0.88, 0.85, 0.821]}, "biaxial_strain_on_(0 0 1)_unless_another_is_named": {"strain_%": [-2.0, -1.0, 0.0, 1.0, 2.0], "stress_GPa": [-4.7, -2.29, 0.0, 2.16, 4.2], "volume_change_per_unit_strain": 0.99, "lowest_form": {"change_in_formation_energy_meV": [50, 22, 0, -15, -22], "mean_distance_from_He_to_its_6_nearest_O_Å": [2.445, 2.455, 2.465, 2.474, 2.485]}, "saddle": {"plane": ["(1 0 0)", "(1 0 0)", null, "(0 0 1)", "(0 0 1)"], "change_in_formation_energy_meV": [44, 22, 0, -48, -95], "mean_distance_from_He_to_its_3_nearest_O_Å": [2.073, 2.077, 2.082, 2.093, 2.104]}, "barrier_eV": [0.843, 0.85, 0.85, 0.817, 0.776]}, "uniaxial_stress_along_[1 1 0]_unless_another_is_named": {"strain_%": [-1.0, 0.0, 1.0], "stress_GPa": [-1.81, 0.0, 1.76], "volume_change_per_unit_strain": 0.4, "lowest_form": {"direction": ["[1 1 0]", null, "[1 -1 0]"], "change_in_formation_energy_meV": [7, 0, -8], "mean_distance_from_He_to_its_6_nearest_O_Å": [2.462, 2.465, 2.469]}, "saddle": {"direction": ["[1 1 0]", null, "[1 -1 0]"], "change_in_formation_energy_meV": [-1, 0, -38], "mean_distance_from_He_to_its_3_nearest_O_Å": [2.082, 2.082, 2.09]}, "barrier_eV": [0.842, 0.85, 0.819]}}, "run_times": ["r²SCAN relaxation and search for lower states of the perfect supercell, in the DFT code (160 atoms): 117 s on 16 vCPUs (AMD EPYC).", "r²SCAN relaxation and search for lower states, in the DFT code (161 atoms): 262 s on 16 vCPUs (Intel Xeon 6975P-C).", "r²SCAN relaxations and searches for lower states under strain of the perfect supercell, in the DFT code, 5 runs (160 atoms): 215 to 550 s each on 16 vCPUs (AMD EPYC).", "r²SCAN relaxations and searches for lower states under strain, in the DFT code (161 atoms): 1,798 s on 16 vCPUs (AMD EPYC 9755).", "r²SCAN saddle search and search for lower states, in the DFT code (161 atoms): 644 s on 16 vCPUs (Intel Xeon 6975P-C).", "r²SCAN saddle searches and searches for lower states under strain, in the DFT code (161 atoms): 1,946 s on 16 vCPUs (Intel Xeon 6975P-C).", "HSE06 relaxation and search for lower states of the perfect supercell, in the DFT code (160 atoms): 39 s on one H200.", "HSE06 relaxation and search for lower states, in the DFT code (161 atoms): 43 s on one H100.", "HSE06 saddle search and search for lower states, in the DFT code (161 atoms): 38 s on one H100.", "PBEsol relaxation and search for lower states of the perfect supercell, in the DFT code (160 atoms): 136 s on 8 vCPUs (AMD EPYC).", "PBEsol relaxation and search for lower states, in the DFT code (161 atoms): 183 s on 8 vCPUs (AMD EPYC 9755).", "PBEsol saddle search and search for lower states, in the DFT code (161 atoms): 191 s on 8 vCPUs (AMD EPYC 9755)."]}